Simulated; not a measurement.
{"formula": "La5GaGe2", "space_group": "I4/mcm", "property": "plasma frequency and Fermi velocity", "method": {"name": "r²SCAN", "program": "The DFT code and BoltzTraP2 26.3.1", "known_error": "In our tests on 28 metals, its plasma frequencies missed the measured ones by 13% in the median and were mostly too high, most of all in the magnets Fe and FeSn, at 1.7 and 2.6 times the measured."}, "notes": ["BoltzTraP2 interpolated the bands from 175 irreducible k-points. The sums over the Fermi surface are at 300 K, without spin–orbit coupling. The plasma frequency is Drude's, unscreened. All electrons are taken to have one mean free path λ, which isn't calculated. Correlations that make electrons heavier are left out.", "These are the figures of the magnetic order that is given, and can change much with that order."], "structure": {"cell": {"a": 8.14, "c": 14.193}, "sites": [["La", "4c", 0, 0, 0], ["La", "16l", 0.1768, 0.6768, 0.1468], ["Ga", "4a", 0, 0, 0.25], ["Ge", "8h", 0.3795, 0.8795, 0]], "relaxed_in": "r²SCAN", "starting_structure": "a calculated one from the Alexandria database"}, "values": {"plasma_frequency_eV": 1.34, "rms_fermi_velocity_1e5_m_per_s": 1.71, "resistivity_times_mean_free_path_1e-16_ohm_m2": 51.8, "lowest_plasma_frequency_eV": 1.23, "highest_plasma_frequency_eV": 1.39, "resistivity_times_mean_free_path_along_best_axis_1e-16_ohm_m2": 47.0, "resistivity_times_mean_free_path_along_worst_axis_1e-16_ohm_m2": 65.3}, "ground_state": {"method": "r²SCAN", "program": "dft", "energy_above_hull_meV_per_atom": 38, "magnetic_order": "antiferromagnetic", "kind_of_order_is_decided_in_this_method": false}, "notes_on_the_results": {"notes": ["The plasma frequency is 1.39 eV in the ab plane and 1.23 along c, with a root mean square of 1.34. On their own k-mesh, these sums have 0.69 states per eV and atom at the Fermi level.", "The resistivity times λ is 47.0 × 10⁻¹⁶ Ω m² in the ab plane and 65.3 along c, with a harmonic mean of 51.8.", "The remaining notes are on the crystal's structure and ground state.", "The magnetic order is undecided, since the lowest states are too close to rank with confidence. Each spin is spread over several atoms or lies between them. The spin density's absolute value adds up to 1.03 μB per formula unit, and the moments within atomic spheres, without their signs, to 0.30. The state that counts as parallel spins has a net moment of 0.09 μB per formula unit, though part of that state's own spin density is opposed, so that its absolute value adds up to 1.22. DFT often gives a metal weak moments that the real one lacks, so this one's may not be real.", "Another opposed order of its spins, which wasn't relaxed, may lie as low, and would have somewhat different moments and bands."]}, "run_times": {"this_property": ["r²SCAN single point with band energies, 7 runs (32 atoms, 100 k-points, spin-polarised): from 2.1 min (bands at 18 k-points) to 18 min (bands at 320 k-points) on 16 vCPUs (Intel Xeon), summing to 63 min.", "BoltzTraP2, band interpolation and Boltzmann transport, 4 runs (32 atoms, 40 bands): from 5 s (32 irreducible k-points) to 6 s (18 irreducible k-points) on 16 vCPUs, summing to 21 s.", "Together these used 17 vCPU-hours."]}}